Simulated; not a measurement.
{"formula": "HfI4", "space_group": "C2/c", "property": "point defect", "of": {"defect": "interstitial Li"}, "method": {"name": "r²SCAN+rVV10 supercell at one k-point, searched from several starting structures in PBEsol, corrected for its size, and set against HSE06's band edges", "program": "VASP 6.6.1, with our DFT code for the band edges and the permittivity, our DFT code for the search for higher spins, and pydefect 0.10.1 for the correction", "known_error": "This sort of defect wasn't checked systematically, but donors' levels deeper than 0.1 eV were 0.4 eV from measured ones on average, and anion vacancies' 0.6 eV; formation energies were 0.5 eV off for Schottky and Frenkel pairs, nearly all in halides, and a like calculation of neutral oxygen vacancies was 0.8 eV off. Those tests were made without one rule that is used here: a carrier that lies mostly on two atoms is counted as deep, however far they are from the defect."}, "notes": ["Charges from +1 to −1 were calculated, in a supercell of 60 atoms whose images lie 11.8 Å apart. There, at one mean-value k-point, away from Γ, VASP relaxed ten defect structures with PBEsol, and then, with r²SCAN+rVV10, the best at each charge that the defect held. A relaxation stops, often at its first step in the second functional, once it is predicted to gain under 4 meV more in the first or 8 meV in the second, and that gain is counted. One that runs out of steps may have up to 50 meV left. The size correction (after Kumagai and Oba) uses a static permittivity of 5.5 to 9.0 by axis.", "The remaining notes are on the crystal's structure and ground state.", "The gap of a halide in r²SCAN+rVV10 is typically 25 to 35% too narrow, by our tests.", "With spin–orbit coupling a gap in r²SCAN+rVV10 is usually too narrow, so it needn't be nearer the real one than the gap without."], "caution": "Some of these results are doubtful; see the notes after them.", "values": {"host_band_gap_eV": 2.86, "stable_charges": [1, 0], "further_charges_may_be_stable": true, "transition_levels": [{"charges": "+1/0", "above_valence_band_eV": 2.13, "below_conduction_band_eV": 0.73, "kind": "electron localised at the defect"}], "formation_energy_with_fermi_level_at_valence_band_top_eV": {"+1": -1.54, "0": 0.59}, "formation_energy_with_fermi_level_in_mid_gap_eV": -0.11, "growth_for_these_energies": {"favours_the_defect": "most", "chemical_potentials_from_elements_at_0_K_eV": {"Li": -1.73}, "in_equilibrium_with": ["solid HfI₃", "solid Li₂HfI₆ (structure by analogy)"]}, "unpaired_electrons": {"+1": 0, "0": 1}, "capture_of_a_carrier": {"charge_before": 0, "captures": "hole", "zero_phonon_line_eV": 2.13, "relaxation_energy_eV": 0.53, "mean_phonon_energy_meV": 14, "huang_rhys_factor": 38.2, "classical_barrier_to_nonradiative_capture_eV": 1.19, "emission_peak_if_radiative_eV": 1.59, "emission_width_at_300_K_eV": 0.4}}, "structure": {"cell": {"a": 11.801, "b": 11.813, "c": 12.918, "beta": 116.36}, "sites": [["Hf", "8f", 0.0772, 0.1385, 0.1248], ["I", "8f", 0.0535, 0.3658, 0.115], ["I", "8f", 0.0633, 0.1161, 0.6201], ["I", "8f", 0.1742, 0.1172, 0.37], ["I", "8f", 0.1898, 0.3759, 0.8645]], "relaxed_in": "r²SCAN+rVV10", "starting_structure": "a measured one from the Crystallography Open Database"}, "ground_state": {"method": "r²SCAN+rVV10", "program": "our DFT code", "energy_above_hull_meV_per_atom": 0, "magnetic_order": "none"}, "notes_on_the_results": {"notes": ["Aligned by the mean electrostatic potential, HSE06's valence-band top lies 0.31 eV below r²SCAN+rVV10's, and its conduction-band bottom 0.24 eV above r²SCAN+rVV10's, whose gap is 2.31 eV with the supercell's settings. These values leave out spin–orbit coupling, which narrows the ground state's gap by 0.28 eV. Unless it is said below, a deep level stays put while those edges move, so its depth changes by that edge's shift.", "At the level (+1/0) the electron is localised on a pair of Hf that were 4.33 Å apart. Its energy is taken from the orbital that it fills, in the distorted cell with that orbital empty, since r²SCAN would spread it out, and moves with the conduction-band bottom from r²SCAN to HSE06.", "At a charge of +1, it has 6 I at 2.89 to 3.12 Å. At a charge of −1, with two unpaired electrons and 91% of the atoms' spin on four Hf, it has 6 I at 2.76 to 3.37 Å. At a charge of 0 the defect has the localised electron. It is shared by two Hf, which close from 4.33 to 3.78 Å and hold 47% and 30% of its orbital.", "From its element at 0 K, whatever else that would form, it costs 1.73 eV less.", "Where a closed shell's last filled and first empty orbitals lay close in energy and were at least partly localised, our DFT code relaxed it in r²SCAN+rVV10 both without spin and as a triplet. For the charge of −1, where they lay 0.10 eV apart, the triplet was then relaxed in VASP too, and there it lies 0.27 eV lower than the closed shell, and so takes its place. No state with opposed spins and no net moment was sought.", "At a charge of 0 the defect can capture a hole from the valence-band top, which frees 2.13 eV. The atoms then move, by 7.1 amu^½ Å in mass-weighted distance, and give 0.53 eV to phonons, so the emission peaks at 1.59 eV. Of that relaxation, 0.11 eV is the correction for the cell's size, mostly for the ions' polarisation beyond it. The motion and its forces are only those within the cell. By the forces that set off that motion, the phonons' mean energy is 14 meV, and so the Huang–Rhys factor is 38. That makes the band 0.20 eV wide at half its height in the cold, and 0.40 eV at 300 K. The two states' parabolas cross 1.2 eV up, which is the classical barrier to capture without light. Any error in HSE06's gap passes into these energies. Stiff modes rule the phonons' mean energy, so the Huang–Rhys factor is a lower bound. The hole is taken from its band's edge, though by this method it first traps itself in this crystal, by 0.23 eV, which would lower the zero-phonon line by as much. In our tests in GaN, this method's emission peaks were 0.15 to 0.9 eV too low.", "At a charge of −1 the defect has more electrons than its kind usually holds. The extra electrons may be trapped on the host's atoms beside it, and no run shows whether they would be lower if trapped far away. For the charge of −1, one electron has 73% of its orbital on two atoms, led by one of the host's Hf atoms 3.9 Å from the defect. So it is counted as deep, and isn't moved with the conduction-band bottom. Its level is fairly near that band, though, and it may really follow part of that move.", "A charge more negative than 0 would be unusual for this defect, and isn't counted. Whether a charge more negative than 0 is stable isn't known, since that turns on an energy that this method can't give.", "These numbers aren't settled, and are only for information. With the Fermi level at the valence-band top, the formation energy came out at 3.29 eV at a charge of −1. Counted from the valence-band top, the runs put the level (0/−1) at 2.70 eV.", "I₂ is taken as no richer than at 1000 K and 1 bar, and all else is at 0 K. With the Fermi level less than 1.54 eV above the valence-band top its energy is below zero, so it would form until it had pushed the Fermi level back.", "Each charge's spin was chosen at a k-point that splits degenerate levels, and in PBEsol unless another came close there or a triplet was run as above, so a higher one may be the true one. Only its likeliest places were calculated, so a lower one may have been missed. Only the nearest neighbours are listed, so longer bonds may be left out. HSE06 often makes so wide a gap too narrow, by a few tenths of an eV or, in the widest, by over 2 eV, so levels may lie further from one edge or both than is given, and one just inside the true gap may be missed. The edges' error also passes into the formation energies of charged states, and of those with a shallow or localised carrier.", "The remaining notes are on the crystal's structure and ground state.", "The ground state's band edges weren't searched for again with spin–orbit coupling, so its gap with that may be too wide."]}, "run_times": {"this_property": ["Our DFT code, r²SCAN single point (20 atoms, 12 k-points): 16 s on 4 vCPUs (AMD EPYC).", "Our DFT code, r²SCAN single point (20 atoms, 75 k-points): 20 s on 16 vCPUs (AMD EPYC).", "Our DFT code, r²SCAN single point with band energies, 2 runs (20 atoms): 16 s (30 k-points, bands at 4 k-points) and 37 s (12 k-points, bands at 42 k-points) on 16 vCPUs.", "Our DFT code, r²SCAN single point with band energies (20 atoms, 12 k-points, bands at 5 k-points): 25 s on 4 vCPUs (AMD EPYC).", "Our DFT code, HSE06 single point with band energies (20 atoms, 12 k-points, bands at 1 k-point): 6.4 min on 32 vCPUs (Intel Xeon).", "Our DFT code, r²SCAN DFPT Γ-point phonons, permittivity and Born charges with their ground state (20 atoms, 24 k-points, further k-points of its own for the field's response): 4.4 min on 16 vCPUs (Intel Xeon).", "pydefect, finite-size charge corrections, 20 runs: 2 to 4 s each on 4 vCPUs, summing to 53 s.", "Our DFT code, r²SCAN+rVV10 relaxation of a supercell's atoms, to compare its spins (61 atoms, 1 k-point, 3 steps): 5.0 min on 4 vCPUs (Intel Xeon).", "Our DFT code, r²SCAN+rVV10 relaxation of a supercell's atoms, to compare its spins (61 atoms, 1 k-point, spin-polarised, 6 steps): 5.8 min on 16 vCPUs (Intel Xeon).", "Its runs, timed or not, include those on the perfect crystal, and any on an element, but not those behind its hull of competing phases."]}}